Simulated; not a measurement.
{"series": "Al(dmap)I* → AlI* + dmap* (dmap is 1-dimethylamino-2-propoxide, C5H12NO), on the clean faces of conductors", "what_changes": "the face", "about": "These values are gathered from the members' own records, and the series may have further members that aren't given here. A pair of members is compared in the methods that have both. The methods disagree on it if two put it in opposite orders, each by more than any stated margin, and it's otherwise too close to tell if one is within that margin. Signs are counted likewise. A percentage is null where the mean size is within the margin. Agreement between methods doesn't show that they're right.", "quantities": [{"quantity": "the reaction's energy, in eV", "methods_and_checks": ["Plane-wave PAW DFT. rev-vdW-DF2 made the structures and vibrations, from starts that learned potentials proposed, and r²SCAN+rVV10, optB88-vdW and RPBE are single points on those structures. optB88-vdW is close kin to rev-vdW-DF2, so their agreement shows little, and RPBE has no dispersion, so it binds large fragments too weakly. A star marks what is adsorbed. Each fragment is alone in its cell on a clean face, where a film that grows is crowded and rough. Energies are electronic, with no zero-point energy unless they say so. Against 9 binding energies of H, O and small molecules on Ru, Rh and Ir, derived from measurements, the mean absolute error was 0.33 eV (29% of the mean size) in rev-vdW-DF2, 0.49 (43%) in r²SCAN+rVV10, 0.33 (29%) in optB88-vdW and 0.29 (25%) in RPBE. In rev-vdW-DF2, all of them were too strong. RPBE's error is mostly that of NH₃ and two alkanes, which it binds too weakly or not at all. In rev-vdW-DF2, 7 differences between them of over 0.2 eV (0.61 on average) were 25% off, and 100% had the right sign. So rev-vdW-DF2 missed our pass mark (0.2 eV and 25%, with differences under 50% off and 85% right in sign). Trends between faces are barely tested. No measured case had a halogen, a precursor or a large ligand, or was on Mo or a compound. In all 26 whole reactions that were checked against tabulated enthalpies (of metal halides, carbonyls and RuO₄), all four methods put the way from the gaseous precursor to the film too far uphill, by a mean 1.6 to 1.9 eV a molecule (47% to 57% of the mean size). Their spread doesn't show this error, and how it's shared among the steps is unknown."], "members": [{"member": "NiAl(100)", "rev-vdW-DF2": -0.21, "r²SCAN+rVV10": -0.22, "optB88-vdW": -0.2, "RPBE": -0.37}, {"member": "NiAl(110)", "rev-vdW-DF2": 1.01, "r²SCAN+rVV10": 1.03, "optB88-vdW": 1.03, "RPBE": 1.05}, {"member": "Ni₂Al₃(10-11)", "rev-vdW-DF2": 0.01, "r²SCAN+rVV10": 0.03, "optB88-vdW": 0.04, "RPBE": -0.24}, {"member": "η₂-CuAl(001)", "rev-vdW-DF2": 0.46, "r²SCAN+rVV10": 0.68, "optB88-vdW": 0.45, "RPBE": 0.54}, {"member": "θ-CuAl₂(001)", "rev-vdW-DF2": 0.3, "r²SCAN+rVV10": 0.24, "optB88-vdW": 0.37, "RPBE": 0.47}, {"member": "θ-CuAl₂(101)", "rev-vdW-DF2": 0.55, "r²SCAN+rVV10": 0.73, "optB88-vdW": 0.59, "RPBE": 0.52}], "agreement": {"margin": 0.05, "all methods but RPBE": {"on_each_member's_sign": {"agree": 5, "disagree": 0, "too_close_to_tell": 1}, "on_each_pair's_order": {"agree": 14, "disagree": 0, "too_close_to_tell": 1}}, "all methods": {"on_each_member's_sign": {"agree": 5, "disagree": 0, "too_close_to_tell": 1}, "on_each_pair's_order": {"agree": 13, "disagree": 0, "too_close_to_tell": 2}}, "r²SCAN+rVV10 against rev-vdW-DF2": {"on_each_member's_sign": {"agree": 5, "disagree": 0, "too_close_to_tell": 1}, "on_each_pair's_order": {"agree": 14, "disagree": 0, "too_close_to_tell": 1}, "mean_difference": 0.0617, "mean_absolute_difference_as_percent_of_the_mean_size": 20.1, "mean_absolute_difference_in_changes_between_members_as_percent_of_their_mean_size": 25.0}, "optB88-vdW against rev-vdW-DF2": {"on_each_member's_sign": {"agree": 5, "disagree": 0, "too_close_to_tell": 1}, "on_each_pair's_order": {"agree": 15, "disagree": 0}, "mean_difference": 0.0267, "mean_absolute_difference_as_percent_of_the_mean_size": 7.1, "mean_absolute_difference_in_changes_between_members_as_percent_of_their_mean_size": 6.3}, "RPBE against rev-vdW-DF2": {"on_each_member's_sign": {"agree": 5, "disagree": 0, "too_close_to_tell": 1}, "on_each_pair's_order": {"agree": 13, "disagree": 0, "too_close_to_tell": 2}, "mean_difference": -0.025, "mean_absolute_difference_as_percent_of_the_mean_size": 28.7, "mean_absolute_difference_in_changes_between_members_as_percent_of_their_mean_size": 36.7}}}, {"quantity": "the barrier, as the rise from the reactants to the highest of them, the top and the products, in eV", "methods_and_checks": ["Plane-wave PAW DFT. rev-vdW-DF2 made the structures and vibrations, from starts that learned potentials proposed, and r²SCAN+rVV10, optB88-vdW and RPBE are single points on those structures. optB88-vdW is close kin to rev-vdW-DF2, so their agreement shows little, and RPBE has no dispersion, so it binds large fragments too weakly. A star marks what is adsorbed. Each fragment is alone in its cell on a clean face, where a film that grows is crowded and rough. Energies are electronic, with no zero-point energy unless they say so. Against 15 barriers of small molecules on Ru, Rh, Ir and NiAl, derived from measurements (three are those of functionals that match molecular beams, one of them RPBE), the mean absolute error was 0.41 eV (46% of the mean size) in rev-vdW-DF2, 0.50 (55%) in r²SCAN+rVV10, 0.35 (39%) in optB88-vdW and 0.16 (18%) in RPBE. On average rev-vdW-DF2 put the 7 from the gas 0.56 eV (77%) too low, the 5 splittings on the surface 0.29 eV (31%) too low and the 3 recombinations 0.28 eV (22%) too high. In rev-vdW-DF2, 29 differences between them of over 0.2 eV (0.87 on average) were 58% off, and 86% had the right sign. So rev-vdW-DF2 missed our pass mark (0.2 eV and 25%, with differences under 50% off and 85% right in sign). RPBE met it. Trends between faces are barely tested. No measured case had a halogen, a precursor or a large ligand, or was on Mo or a silicide. In all 26 whole reactions that were checked against tabulated enthalpies (of metal halides, carbonyls and RuO₄), all four methods put the way from the gaseous precursor to the film too far uphill, by a mean 1.6 to 1.9 eV a molecule (47% to 57% of the mean size). Their spread doesn't show this error, and how it's shared among the steps is unknown."], "members": [{"member": "NiAl(100)", "rev-vdW-DF2": 0.72, "r²SCAN+rVV10": 0.87, "optB88-vdW": 0.69, "RPBE": 0.69}, {"member": "NiAl(110)", "rev-vdW-DF2": 1.66, "r²SCAN+rVV10": 1.77, "optB88-vdW": 1.67, "RPBE": 1.72}, {"member": "Ni₂Al₃(10-11)", "note": "The reactants are still whole on both sides of this saddle, so it only changes how they're bound.", "r²SCAN+rVV10": 0.99, "optB88-vdW": 0.91, "RPBE": 0.74}, {"member": "η₂-CuAl(001)", "rev-vdW-DF2": 1.1, "r²SCAN+rVV10": 1.34, "optB88-vdW": 1.03, "RPBE": 1.04}, {"member": "θ-CuAl₂(001)", "rev-vdW-DF2": 1.19, "r²SCAN+rVV10": 1.21, "optB88-vdW": 1.23, "RPBE": 1.47}, {"member": "θ-CuAl₂(101)", "rev-vdW-DF2": 1.46, "r²SCAN+rVV10": 1.66, "optB88-vdW": 1.49, "RPBE": 1.22}]}]}